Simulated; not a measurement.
{"formula": "Nb7Ru6B8", "space_group": "P6/m", "property": "surface energy and work function", "of": {"face": "(1 0 -1 0)", "termination": "Ru, with NbRu at 1.03 Å beneath it as cut"}, "method": {"name": "r²SCAN on a slab", "program": "dft", "known_error": "In our r²SCAN tests, work functions were 0.2 eV too low on average and up to 0.7 (37 faces of 16 crystals), and five elements' mean surface energies within 21% of measurement; compounds' are untested."}, "notes": ["The surface stress is rough: in our test on one face of a metal, it went from 0.8 to 1.9 N/m with the mesh and the thickness.", "The cut breaks 40.4 Nb–Ru (2.75 to 2.85 Å), 6.7 Nb–B (2.67 Å), 6.7 Ru–B (2.51 Å) and 6.7 Ru–Ru (2.82 Å) bonds per nm², for the two new faces together.", "The slab is bare and stoichiometric. A learned potential (PET-OMat) chose its cut and starting positions, from which r²SCAN relaxed it. A reconstruction may have been missed, and no other thickness was tried."], "values": {"surface_energy_J_per_m2": 3.15, "work_function_eV": 4.16, "tensile_surface_stress_averaged_over_directions_N_per_m": 3.7, "outer_atoms_move_out_from_slab_middle_A": {"Ru": -0.14}}, "structure": {"cell": {"a": 9.548, "c": 3.111}, "sites": [["Nb", "1a", 0, 0, 0], ["Nb", "6j", 0.0863, 0.3629, 0], ["Ru", "6k", 0.1543, 0.6404, 0.5], ["B", "2c", "1/3", "2/3", 0], ["B", "6k", 0.0653, 0.8467, 0.5]], "relaxed_in": "r²SCAN", "starting_structure": "a calculated one from the Materials Project", "slab": {"atoms": 42, "thickness_A": 16.5, "surface_cell": {"a": 3.11, "b": 9.55, "gamma": 90.0}}}, "ground_state": {"method": "r²SCAN", "program": "dft", "energy_above_hull_meV_per_atom": 0, "magnetic_order": "none"}, "run_times": {"this_property": ["The learned potential PET-OMat, first guess at the structure, which DFT may not use (21 atoms): 10 s on 4 vCPUs (AMD EPYC).", "The learned potential PET-OMat, screening and relaxations of candidate slabs, 5 runs: from 56 s (at most 112 atoms, 1 face) to 2.4 min (at most 112 atoms, 10 faces) on 16 vCPUs, summing to 7.4 min.", "r²SCAN relaxation in a fixed cell (42 atoms, 48 k-points, cell with vacuum, 7 steps): 4 s on one H100 GPU.", "r²SCAN relaxation in a fixed cell (63 atoms, 36 k-points, cell with vacuum, 7 steps): 1.8 min on 16 vCPUs (Intel Xeon).", "r²SCAN single point, 2 runs: 2.5 min (21 atoms, 864 k-points) and 4.1 min (42 atoms, 108 k-points, cell with vacuum) on 4 vCPUs.", "r²SCAN single point (63 atoms, 72 k-points, cell with vacuum): 97 s on 16 vCPUs (AMD EPYC).", "r²SCAN single point, 2 runs (21 atoms): 3 s (1,134 k-points) and 4 s (1,008 k-points) on one H100 GPU.", "r²SCAN relaxation in a fixed cell, 2 runs (cell with vacuum, 6 steps): 73 s (63 atoms, 36 k-points) and 3.1 min (84 atoms, 24 k-points) on 16 vCPUs (AMD EPYC).", "r²SCAN single point, 2 runs (cell with vacuum): 81 s (63 atoms, 72 k-points) and 2.3 min (84 atoms, 54 k-points) on 16 vCPUs (AMD EPYC).", "Together these used 5.4 vCPU-hours and 11 s of an H100.", "These runs were for 4 cuts of its faces together."]}}